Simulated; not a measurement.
{"formula": "SrLa3Mn3CrO12", "space_group": "R3", "property": "relaxed structure and formation energy", "method": {"name": "r²SCAN+U (U = 1.7 eV on Mn and 1 eV on Cr)", "program": "dft", "known_error": "On oxides and halides with a U in our tests, it missed measured formation enthalpies by 0.03 eV per atom and volumes by 1% on average. Its competing phases and elements may have used any of our builds. Put on one zero, their energies agreed within 0.13 meV per atom in nine of ten, but about one magnetic run in fifty ended in another state."}, "notes": ["A learned potential took the relaxation's first steps, and DFT finished it. No distortion of lower symmetry was looked for, except any that an order of spins or orbitals brings, so the crystal may be unstable against one.", "The hull is built from a list of measured and predicted phases of these elements, in the same method. Most of those were relaxed by a learned potential and then loosely by DFT, which in a few left the potential's cell as it was.", "The energies of the metals with a U, and of O₂, F₂ and Cl₂, each have a shift that is fitted to measured formation enthalpies.", "A label such as La1 counts that element's sites, in the structure's order.", "The formation energy is relative to fcc Sr (ferromagnetic in r²SCAN, unlike the real metal; the moments lower that metal by about 8 meV per Sr atom), double hcp La, Mn's fitted energy, Cr's fitted energy and O₂'s fitted energy.", "Our list of phases has no other structure of this formula, so none was compared.", "The relaxed crystal is itself among the listed phases, one from the Materials Project.", "In our tests on oxides, the gap in r²SCAN with a U missed measured ones by 0.5 eV on average, and was about as often too wide as too narrow.", "r²SCAN+U can choose the wrong magnetic order, or give one to a crystal that really has none."], "caution": "Some of these results are doubtful; see the notes after them.", "structure": {"cell": {"a": 5.517, "c": 26.697}, "sites": [["Sr", "3a", 0, 0, 0.0002], ["La", "3a", 0, 0, 0.252], ["La", "3a", 0, 0, 0.4993], ["La", "3a", 0, 0, 0.7481], ["Mn", "3a", 0, 0, 0.3752], ["Mn", "3a", 0, 0, 0.6252], ["Mn", "3a", 0, 0, 0.8744], ["Cr", "3a", 0, 0, 0.1249], ["O", "9b", 0.0033, 0.5577, 0.4999], ["O", "9b", 0.0103, 0.5451, 0.0012], ["O", "9b", 0.114, 0.3405, 0.085], ["O", "9b", 0.1169, 0.3399, 0.5806]], "relaxed_in": "r²SCAN+U (U = 1.7 eV on Mn and 1 eV on Cr)", "before_relaxation": {"source": "a calculated one from the Alexandria database", "space_group": "R3", "cell": {"a": 5.599, "c": 26.938}, "sites": [["Sr", "3a", 0, 0, 0], ["La", "3a", 0, 0, 0.252], ["La", "3a", 0, 0, 0.4991], ["La", "3a", 0, 0, 0.7482], ["Mn", "3a", 0, 0, 0.3749], ["Mn", "3a", 0, 0, 0.625], ["Mn", "3a", 0, 0, 0.8746], ["Cr", "3a", 0, 0, 0.1249], ["O", "9b", 0.0033, 0.5702, 0.5001], ["O", "9b", 0.0088, 0.5519, 0.0008], ["O", "9b", 0.1017, 0.3418, 0.0853], ["O", "9b", 0.1055, 0.3384, 0.5808]]}}, "values": {"formation_energy_eV_per_atom": -2.954, "energy_above_hull_meV_per_atom": 9, "band_gap_eV": 0.46, "density_g_per_cm3": 6.46, "volume_Å3_per_atom": 11.73, "magnetic_order": "ferrimagnetic", "kind_of_order_is_decided_in_this_method": true, "net_moment_μB_per_formula_unit": 8.0, "dimensions_of_bonding": 3, "is_polar": true, "nearest_neighbours_Å": {"Mn–O": 1.9, "Cr–O": 1.97, "La–O": 2.45, "Sr–O": 2.54}, "neighbours": {"Sr": "12 O (3 at 2.54, 6 at 2.80 and 3 at 2.98 Å) [SrO₁₂ cuboctahedron]", "La1 and La3": "12 O at 2.45 to 3.07 Å [distorted LaO₁₂ cuboctahedron]", "La2": "12 O (9 at 2.45 to 2.73 and 3 at 3.07 Å) [distorted LaO₁₂ cuboctahedron]", "Mn1 and Mn3": "6 O at 1.90 to 1.96 Å [MnO₆ octahedron]", "Mn2": "6 O (3 at 2.01 and 3 at 2.03 Å) [MnO₆ octahedron]", "Cr": "6 O (3 at 1.97 and 3 at 1.98 Å) [CrO₆ octahedron, angles 87 to 93°]", "O1": "1 Mn at 1.95 Å, 1 Cr at 1.98 Å (Mn–O–Cr 162°) and 4 La (1 at 2.45 and 3 at 2.78 to 3.07 Å)", "O2": "2 Mn at 1.90 and 2.01 Å (167° apart), 2 Sr at 2.54 and 2.98 Å and 2 La at 2.70 and 2.71 Å", "O3": "1 Mn at 1.96 Å, 1 Cr at 1.97 Å (Mn–O–Cr 162°), 3 La (1 at 2.45, 1 at 2.68 and 1 at 3.07 Å) and 1 Sr at 2.80 Å", "O4": "2 Mn at 1.91 and 2.03 Å (163° apart), 3 La (1 at 2.47, 1 at 2.73 and 1 at 3.05 Å) and 1 Sr at 2.80 Å"}, "shortest_distances_of_other_pairs_Å": {"La–Mn": 3.28, "Sr–Cr": 3.33, "Sr–Mn": 3.36, "La–Cr": 3.37, "Sr–La": 3.85, "Mn–Cr": 3.88, "Mn–Mn": 3.89, "La–La": 3.9}, "lowest_mixture_of_other_formulas": [{"formula": "SrLa2Mn3O9", "space_group": "P-3c1", "share_of_atoms": 0.75, "formation_energy_eV_per_atom": -2.884, "structure_is_from": "Alexandria"}, {"formula": "LaCrO3", "space_group": "Pnma", "share_of_atoms": 0.25, "formation_energy_eV_per_atom": -3.199, "structure_is_from": "the Materials Project"}], "energy_above_that_mixture_meV_per_atom": 9}, "notes_on_the_results": {"notes": ["Through its 12 O, Sr shares faces with 6 La, 7 Mn and 1 Cr, and corners with 6 Sr and 6 La. Through its 12 O, La1 shares faces with 3 Sr, 3 La, 7 Mn and 1 Cr, and corners with 12 La. Through its 12 O, La2 shares faces with 6 La, 5 Mn and 3 Cr, and corners with 6 Sr and 6 La. Through its 12 O, La3 shares faces with 3 Sr, 3 La, 5 Mn and 3 Cr, and corners with 12 La. Through its 6 O, Mn1 shares faces with 3 Sr and 5 La, and corners with 3 Mn (Mn–O–Mn 167°) and 3 Cr. Through its 6 O, Mn2 shares faces with 3 Sr and 5 La, and corners with 6 Mn (Mn–O–Mn 163 to 167°). Through its 6 O, Mn3 shares faces with 1 Sr and 7 La, and corners with 3 Mn (Mn–O–Mn 163°) and 3 Cr. Through its 6 O, Cr shares faces with 1 Sr and 7 La, and corners with 6 Mn.", "Occupations of the d shells' natural orbitals, out of 1 for each spin, with U = 1 eV on Cr and 1.7 eV on Mn: Mn1, majority 0.99 × 3, 0.59 × 2 and minority 0.26 × 2, 0.12, 0.11 × 2; Mn2, majority 1.00 × 2, 0.99, 0.83 × 2 and minority 0.15 × 2, 0.06 × 3; Mn3, majority 0.99 × 3, 0.58 × 2 and minority 0.26 × 2, 0.11 × 3; Cr, majority 0.98 × 3, 0.29 × 2 and minority 0.25 × 2, 0.11 × 3.", "Whether the band gap is direct is left open, since the calculated cell is nearly 2 copies of a smaller one, whose bands it folds together."]}, "run_times": {"relaxation_and_ground_state": ["The learned potential PET-OMat, first guess at the structure, which DFT may not use (20 atoms): 11 s on 4 vCPUs (Intel Xeon).", "r²SCAN+U single point, 6 runs (20 atoms, 49 k-points, spin-polarised): 24 to 70 s each on 4 vCPUs (AMD EPYC), summing to 5.1 min.", "r²SCAN+U single point, 38 runs (spin-polarised): from 10 s (20 atoms, 81 k-points, light settings) to 60 s (40 atoms, 64 k-points, light settings) on 16 vCPUs (AMD EPYC), summing to 21 min.", "r²SCAN+U search for the lowest filling of the orbitals (20 atoms, 16 k-points, spin-polarised, light settings): 46 s on 4 vCPUs (AMD EPYC).", "r²SCAN+U relaxation, 8 runs (spin-polarised): from 29 s (20 atoms, 81 k-points, 6 steps) to 84 s (40 atoms, 49 k-points, 8 steps) on 16 vCPUs (AMD EPYC), summing to 6.5 min.", "r²SCAN+U single point with band energies, 3 runs (20 atoms, 196 k-points, spin-polarised): from 38 s (bands at 45 k-points) to 59 s (bands at 101 k-points) on 16 vCPUs (AMD EPYC), summing to 2.4 min.", "Together these used 8.3 vCPU-hours."]}}